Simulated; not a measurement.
{"formula": "Li6IrO6", "space_group": "R-3", "property": "relaxed structure and formation energy", "method": {"name": "r²SCAN", "program": "dft", "known_error": "On oxides and halides in our tests, it missed measured formation enthalpies by 0.07 eV per atom and volumes by 1% on average. Its competing phases and elements may have used any of our builds. Put on one zero, their energies agreed within 0.13 meV per atom in nine of ten, but about one magnetic run in fifty ended in another state."}, "notes": ["A learned potential took the relaxation's first steps, and DFT finished it. No distortion of lower symmetry was looked for, except any that an order of spins or orbitals brings, so the crystal may be unstable against one.", "The values with spin–orbit coupling rest on a further run, with no atom moved and the spins started along c. All the others leave it out.", "The hull is built from a list of measured and predicted phases of these elements, in the same method. Most of those were relaxed by a learned potential and then loosely by DFT, which in a few left the potential's cell as it was.", "In our tests the cohesive energies of 22 transition metals missed by 0.4 eV per atom on average, and a compound carries its elements' errors in proportion.", "The formation energy is relative to bcc Li, fcc Ir and O₂ molecules.", "Our list of phases has no other structure of this formula, so none was compared.", "Its gap is called direct or indirect in the zone of the magnetic cell, which is twice as large as the crystal's primitive cell and folds its bands.", "With spin–orbit coupling a gap in r²SCAN is usually too narrow, so it needn't be nearer the real one than the gap without.", "The magnetic orders were compared without spin–orbit coupling, which is strong on Ir, and can change which is lowest.", "r²SCAN can choose the wrong magnetic order, or give one to a crystal that really has none."], "caution": "Some of these results are doubtful; see the notes after them.", "values": {"formation_energy_eV_per_atom": -1.767, "energy_above_hull_meV_per_atom": 0, "cohesive_energy_eV_per_atom": 4.35, "band_gap_eV": 1.06, "gap_is_direct": false, "least_direct_gap_eV": 1.1, "density_g_per_cm3": 4.55, "volume_Å3_per_atom": 9.26, "magnetic_order": "antiferromagnetic", "kind_of_order_is_decided_in_this_method": true, "net_moment_μB_per_formula_unit": 0.0, "formation_energy_with_spin_orbit_eV_per_atom": -1.773, "band_gap_with_spin_orbit_eV": 0.85, "dimensions_of_bonding": 3, "is_polar": false, "nearest_neighbours_Å": {"Li–O": 1.93, "Ir–O": 1.94}, "neighbours": {"Li": "5 O at 1.93 to 2.22 Å [LiO₅ square pyramid]", "Ir": "6 O at 1.94 Å [IrO₆ octahedron]", "O": "5 Li at 1.93 to 2.22 Å and 1 Ir at 1.94 Å"}, "shortest_distances_of_other_pairs_Å": {"Li–Li": 2.63, "Li–Ir": 2.81}, "lowest_mixture_of_other_formulas": [{"formula": "Li4IrO5", "space_group": "P-1", "share_of_atoms": 0.769, "formation_energy_eV_per_atom": -1.69, "structure_is_by_analogy": true}, {"formula": "Li2O", "space_group": "Fm-3m", "share_of_atoms": 0.231, "formation_energy_eV_per_atom": -1.982, "structure_is_from": "the Materials Project"}], "energy_above_that_mixture_meV_per_atom": -9}, "structure": {"cell": {"a": 7.778, "c": 6.895}, "sites": [["Li", "18f", 0.0383, 0.2639, 0.6771], ["Ir", "3a", 0, 0, 0], ["O", "18f", 0.0554, 0.2243, 0.1642]], "relaxed_in": "r²SCAN", "before_relaxation": {"source": "a guess, made by putting other elements into another crystal's structure, and relaxing or resizing it with learned potentials", "space_group": "R-3", "cell": {"a": 7.763, "c": 6.906}, "sites": [["Li", "18f", 0.0363, 0.2626, 0.6755], ["Ir", "3a", 0, 0, 0], ["O", "18f", 0.0543, 0.2251, 0.1645]]}}, "notes_on_the_results": {"notes": ["Through its 5 O, Li shares edges with 6 Li and 2 Ir, and corners with 8 Li (Li–O–Li 98 to 173°) and 1 Ir. Through its 6 O, Ir shares edges with 12 Li, and corners with 6 Li.", "The relaxed crystal is itself among the listed phases, one built by analogy with a form of Li₆WO₆.", "Without a U, the gap in r²SCAN of a compound with moments on an open d shell can be several times too narrow."]}, "run_times": {"relaxation_and_ground_state": ["The learned potential PET-MAD, first guess at the structure, which DFT may not use (13 atoms): 11 s on 4 vCPUs (AMD EPYC).", "r²SCAN single point, 4 runs (13 atoms): from 5 s (100 k-points, spin-polarised) to 12 s (160 k-points, spin-polarised, light settings) on 4 vCPUs, summing to 37 s.", "r²SCAN single point, 8 runs (spin-polarised): from 3 s to 15 s (both of those: 26 atoms, 80 k-points, light settings) on 16 vCPUs, summing to 70 s.", "r²SCAN relaxation (13 atoms, 160 k-points, spin-polarised, 6 steps): 15 s on 16 vCPUs (Intel Xeon).", "r²SCAN single point with band energies, 2 runs (26 atoms, 162 k-points, spin-polarised): 26 s (bands at 73 k-points) and 27 s (bands at 88 k-points) on 16 vCPUs (Intel Xeon).", "r²SCAN single point with band energies (26 atoms, 3×3×3 k-mesh, bands at 8 k-points, spin-polarised): 6 s on 4 vCPUs (AMD EPYC).", "r²SCAN+SOC single point with band energies, 2 runs (26 atoms, 3×3×3 k-mesh): 9 s (with a search for the band edges over many further k-points) and 12 s (bands at 8 k-points) on 16 vCPUs (Intel Xeon).", "Together these used 46 vCPU-minutes."]}}